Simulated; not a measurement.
{"formula": "BaYPuO6", "space_group": "P-31c", "property": "relaxed structure and formation energy", "method": {"name": "r²SCAN", "program": "dft", "known_error": "On compounds of Pa to Cm in our tests, with or without rVV10, it missed over 50 measured formation enthalpies by 0.07 to 0.08 eV per atom and 147 volumes by 2.2% on average."}, "notes": ["A learned potential took the relaxation's first steps, and DFT finished it. No distortion of lower symmetry was looked for, except any that an order of spins or orbitals brings, so the crystal may be unstable against one.", "The values with spin–orbit coupling rest on a further run, with no atom moved and the spins started along c. All the others leave it out. With Pa to Cm we haven't tested the coupling's effect on the formation energy against measurement, and it can differ much between functionals and between programs.", "The hull is built from a list of measured and predicted phases of these elements, in the same method. Most of those were relaxed by a learned potential and then loosely by DFT, which in a few left the potential's cell as it was.", "In our tests the cohesive energies of 22 transition metals missed by 0.4 eV per atom on average, and a compound carries its elements' errors in proportion.", "In our tests the cohesive energies of Th to Cm missed by up to 1 eV per atom.", "The density takes Pu's mass number as 244.", "The formation energy is relative to bcc Ba, hcp Y (ferromagnetic in r²SCAN, unlike the real metal; the moments lower that metal by about 40 meV per Y atom), distorted δ-Pu (not its usual form, antiferromagnetic in r²SCAN, unlike the real metal) and O₂ molecules.", "Our list of phases has no other structure of this formula, so none was compared.", "A partly filled 5f shell has several states in r²SCAN, and a calculation can end in one that is up to 0.1 eV per atom above the lowest, with another gap and another ranking of the magnetic orders.", "The moments on plutonium are the spins alone, without the orbital moment, which opposes the spin and is usually as large or larger. The real moments on plutonium, and their order, may be quite different, or they may vanish.", "Plutonium has no stable isotope, so this crystal is radioactive.", "With spin–orbit coupling a gap in r²SCAN is usually too narrow, so it needn't be nearer the real one than the gap without.", "r²SCAN can choose the wrong magnetic order, or give one to a crystal that really has none."], "caution": "Some of these results are doubtful; see the notes after them.", "structure": {"cell": {"a": 5.799, "c": 10.884}, "sites": [["Ba", "2b", 0, 0, 0], ["Y", "2c", "1/3", "2/3", 0.25], ["Pu", "2d", "2/3", "1/3", 0.25], ["O", "12i", 0.0331, 0.3909, 0.6493]], "relaxed_in": "r²SCAN", "before_relaxation": {"source": "a calculated one from the Alexandria database", "space_group": "P-31c", "cell": {"a": 5.843, "c": 11.074}, "sites": [["Ba", "2b", 0, 0, 0], ["Y", "2c", "1/3", "2/3", 0.25], ["Pu", "2d", "2/3", "1/3", 0.25], ["O", "12i", 0.0329, 0.3908, 0.6498]]}}, "values": {"formation_energy_eV_per_atom": -3.033, "energy_above_hull_meV_per_atom": 62, "cohesive_energy_eV_per_atom": 5.97, "band_gap_eV": 2.06, "gap_is_direct": false, "least_direct_gap_eV": 2.09, "density_g_per_cm3": 5.93, "volume_Å3_per_atom": 17.61, "magnetic_order": "ferromagnetic", "kind_of_order_is_decided_in_this_method": false, "net_moment_μB_per_formula_unit": 1.0, "formation_energy_with_spin_orbit_eV_per_atom": -3.105, "band_gap_with_spin_orbit_eV": 1.63, "dimensions_of_bonding": 3, "is_polar": false, "nearest_neighbours_Å": {"Pu–O": 2.0, "Y–O": 2.26, "Ba–O": 2.72}, "neighbours": {"Ba": "6 O at 2.72 Å [BaO₆ octahedron]", "Y": "6 O at 2.26 Å [YO₆ octahedron, angles 71 to 98°]", "Pu": "6 O at 2.00 Å [PuO₆ octahedron, angles 82 to 93°]", "O": "1 Pu at 2.00 Å, 1 Y at 2.26 Å and 1 Ba at 2.72 Å"}, "shortest_distances_of_other_pairs_Å": {"Y–Pu": 3.35}, "lowest_mixture_of_other_formulas": [{"formula": "BaPuO4", "space_group": "Pbcm", "share_of_atoms": 0.556, "formation_energy_eV_per_atom": -3.025, "structure_is_by_analogy": true}, {"formula": "Y6PuO12", "space_group": "R-3", "share_of_atoms": 0.352, "formation_energy_eV_per_atom": -3.687, "structure_is_by_analogy": true}, {"formula": "BaO2", "space_group": "I4/mmm", "share_of_atoms": 0.056, "formation_energy_eV_per_atom": -2.087, "structure_is_from": "the Materials Project"}, {"formula": "O2", "space_group": "C2/m", "share_of_atoms": 0.037, "formation_energy_eV_per_atom": -0.028, "structure_is_from": "the Materials Project"}], "energy_above_that_mixture_meV_per_atom": 62}, "notes_on_the_results": {"notes": ["The lowest orders that were compared lie within 1 meV per magnetic atom of each other, so in this method the crystal would order only below about 10 K, if at all, unless other pairs of spins couple more strongly.", "Through its 6 O, Ba shares corners with 6 Y and 6 Pu. Through its 6 O, Y shares edges with 3 Pu, and corners with 6 Ba. Through its 6 O, Pu shares edges with 3 Y, and corners with 6 Ba.", "The magnetic order is undecided, since the lowest states are too close to rank with confidence.", "The gap depends on the order: in r²SCAN and on the same k-points, another state, with opposed spins and no net moment, has a gap that is 0.08 eV wider.", "The band gap is indirect, from Γ to M. Both edges of the gap belong to the majority spin. The least direct gap within one spin lies at Γ. r²SCAN puts the filled 5f levels of plutonium too high and the empty ones too low, so the real gap may be much wider than r²SCAN's, as it was by 1.5 to 2 eV in our tests of three dioxides."]}, "run_times": {"relaxation_and_ground_state": ["The learned potential PET-OMat, first guess at the structure, which DFT may not use (18 atoms): 11 s on 4 vCPUs (AMD EPYC).", "r²SCAN single point, 4 runs (18 atoms, 32 k-points): from 8 s (light settings) to 38 s (spin-polarised) on 4 vCPUs, summing to 97 s.", "r²SCAN single point, 12 runs (spin-polarised): from 12 s to 50 s (both of those: 36 atoms, 16 k-points, light settings) on 16 vCPUs (AMD EPYC), summing to 5.5 min.", "r²SCAN relaxation (18 atoms, 32 k-points, spin-polarised, 6 steps): 39 s on 16 vCPUs (AMD EPYC).", "r²SCAN single point with band energies, 3 runs (18 atoms, 150 k-points, spin-polarised): from 23 s (bands at 21 k-points) to 31 s (bands at 41 k-points) on 16 vCPUs, summing to 77 s.", "r²SCAN single point with band energies (18 atoms, 32 k-points, bands at 13 k-points, spin-polarised): 38 s on 4 vCPUs (Intel Xeon).", "r²SCAN+SOC single point with band energies, 2 runs (18 atoms, 32 k-points): 57 s (bands at 13 k-points) and 5.3 min (with a search for the band edges over many further k-points) on 16 vCPUs (AMD EPYC).", "Together these used 3.8 vCPU-hours."]}}